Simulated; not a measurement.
{"formula": "Gd3Lu13O24", "space_group": "C2", "property": "Mössbauer parameters", "of": {"nucleus": "155Gd"}, "method": {"name": "r²SCAN", "program": "dft", "known_error": "In our tests its isomer shifts missed 17 measured ones by 0.02 mm/s on average, of a range of 0.7."}, "notes": ["The parameters are for atoms at rest. Velocities are for the γ ray of 86.5 keV. The coupling is eQVzz, for the ground level's tabulated quadrupole moment Q of +1270 mb (Stone, IAEA, INDC(NDS)-0833, 2021). A site's number counts its element's sites in the structure's order.", "The isomer shift is against a source in SmPd₃, from the density at the nucleus by a straight line that is fitted to the measured shifts of 17 sites. Thirteen of those sites are in closely related silicides, and none is in an oxide. In our tests on three metals, Vzz was 0.4 to 1.6 times the measured one.", "Spin–orbit coupling is left out, which can move the gradients at and beside Gd and Lu. In our tests it moved some heavy elements' by next to nothing, and Bi's in Bi₂Se₃ by over half.", "The gradients are those of the magnetic state, whose order, uneven filling of the orbitals or slight distortion can give a site a gradient or an asymmetry that the structure's symmetry forbids.", "The remaining notes are on the crystal's structure and ground state.", "The gap in r²SCAN is typically 20 to 30% too narrow, by our tests.", "r²SCAN can choose the wrong magnetic order, or give one to a crystal that really has none."], "caution": "The crystal's structure or ground state is in some doubt; see the notes after the results.", "structure": {"cell": {"a": 14.74, "b": 10.445, "c": 10.434, "beta": 134.88}, "sites": [["Gd", "2a", 0, 0, 0], ["Gd", "4c", 0.2174, 0.5307, 0.968], ["Lu", "2a", 0, 0.4956, 0], ["Lu", "2b", 0, 0.0642, 0.5], ["Lu", "2b", 0, 0.5657, 0.5], ["Lu", "4c", 0.003, 0.7795, 0.2525], ["Lu", "4c", 0.0039, 0.283, 0.2568], ["Lu", "4c", 0.2179, 0.0317, 0.4691], ["Lu", "4c", 0.2494, 0.28, 0.7814], ["Lu", "4c", 0.2488, 0.7824, 0.7141], ["O", "4c", 0.0965, 0.4103, 0.7015], ["O", "4c", 0.0963, 0.6514, 0.991], ["O", "4c", 0.0973, 0.9114, 0.4882], ["O", "4c", 0.1015, 0.1547, 0.2144], ["O", "4c", 0.1258, 0.1429, 0.7763], ["O", "4c", 0.1287, 0.9148, 0.9754], ["O", "4c", 0.13, 0.6391, 0.4775], ["O", "4c", 0.1305, 0.4244, 0.2828], ["O", "4c", 0.1367, 0.3726, 0.0188], ["O", "4c", 0.1375, 0.6877, 0.755], ["O", "4c", 0.1425, 0.182, 0.5237], ["O", "4c", 0.1466, 0.8782, 0.2696]], "relaxed_in": "r²SCAN", "starting_structure": "a guess, made by putting other elements into another crystal's structure, and relaxing or resizing it with learned potentials"}, "values": {"sites": {"Gd1": {"isomer_shift_mm_per_s": 0.46, "quadrupole_coupling_mm_per_s": -6.05, "Vzz_1e21_V_per_m2": -13.7, "asymmetry": 0.56, "Vzz_axis": "at 46° to its shortest bond (to O)"}, "Gd2": {"isomer_shift_mm_per_s": 0.47, "quadrupole_coupling_mm_per_s": -7.52, "Vzz_1e21_V_per_m2": -17.1, "asymmetry": 0.61, "Vzz_axis": "at 43° to its shortest bond (to O)"}}, "mean_isomer_shift_mm_per_s": 0.47}, "ground_state": {"method": "r²SCAN", "program": "dft", "energy_above_hull_meV_per_atom": 6, "magnetic_order": "ferrimagnetic", "kind_of_order_is_decided_in_this_method": false}, "notes_on_the_results": {"notes": ["No hyperfine field is given, since in our tests at Eu and Gd its contact part was 3 to 8 times the whole measured field.", "The remaining notes are on the crystal's structure and ground state.", "The magnetic order is undecided, since the lowest states are too close to rank with confidence."]}, "run_times": {"this_property": ["r²SCAN single point with electric field gradients (40 atoms, 72 k-points, spin-polarised): 3.8 min on 16 vCPUs (AMD EPYC)."]}}